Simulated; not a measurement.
{"formula": "HfTe5", "space_group": "Cmcm", "property": "phonon-limited electrical resistivity", "method": {"name": "An attempt at harmonic phonons and their coupling to the electrons by linear response in r²SCAN, without spin–orbit coupling", "program": "dft", "known_error": "In our tests, several metals that have been made had an imaginary phonon in PBEsol, and of the 48 that didn't, three had one in r²SCAN."}, "notes": ["The second relaxation and the linear response have no dispersion forces."], "caution": "The crystal's structure or ground state is in some doubt; see the notes after the results.", "values": {"resistivity_300K_microohm_cm": null}, "structure": {"cell": {"a": 3.997, "b": 14.731, "c": 13.71}, "sites": [["Hf", "4c", 0, 0.184, 0.25], ["Te", "4c", 0, 0.8335, 0.25], ["Te", "8f", 0, 0.2891, 0.0657], ["Te", "8f", 0, 0.4294, 0.6495]], "relaxed_in": "r²SCAN+rVV10", "starting_structure": "a measured one from the Crystallography Open Database"}, "ground_state": {"method": "r²SCAN+rVV10", "program": "dft", "energy_above_hull_meV_per_atom": 0, "magnetic_order": "none"}, "notes_on_the_results": {"notes": ["No value is given. Its phonons are real at the calculated wavevectors but come out imaginary between them, as they do in a crystal that is nearly unstable, or on a mesh that is too coarse. One such is 5.0i meV, at q = (0, 1, 0) in the reciprocal axes of the cell that is given, which may be a real instability or the interpolation's fault. There were 2 runs, in which the phonons' mesh, the k-points and the Fermi surface's mesh stood for supercells of the following widths. At 13, 38 and 101 Å, some phonons came out imaginary between the calculated wavevectors. At 15, 31 and 92 Å, the same happened. No larger mesh was tried, by our limits on a calculation's memory and time. For the linear response, the crystal was first relaxed again in r²SCAN, where its volume is 5.4% larger and its cell's proportions change by 3%.", "The remaining notes are on the crystal's structure and ground state.", "The ground state's bands, in r²SCAN+rVV10, touch or overlap only slightly, and that functional can close a real gap.", "Spin–orbit coupling takes the ground state's density of states at the Fermi level from 0.04 to 0.01 per eV per atom."]}, "run_times": {"this_property": ["r²SCAN single point (12 atoms, 24 k-points): 13 s on 4 vCPUs (AMD EPYC).", "r²SCAN relaxation, 2 runs (12 atoms): 24 s (96 k-points, 8 steps) and 29 s (240 k-points, 7 steps) on 16 vCPUs (AMD EPYC).", "r²SCAN DFPT electron–phonon coupling with its ground state, Boltzmann resistivity and Eliashberg equations, stopped early after an imaginary phonon, 2 runs (12 atoms): 3.4 h (135 k-points, 5-point q-mesh) and 5.0 h (80 k-points, 10-point q-mesh) on 60 vCPUs (Intel Xeon).", "Together these used 501 vCPU-hours."]}}